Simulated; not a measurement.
{"formula": "MgNi5B2", "space_group": "Immm", "property": "optical response and colour of a metal", "method": {"name": "r²SCAN", "program": "dft", "known_error": "In our tests on 21 metals, its reflectance near 633 nm missed the measured one by 4 percentage points in the median, but by 19 to 28 in copper, TiN and AuAl₂, and in an earlier test by 38 in VN."}, "notes": ["The spectrum is that of independent particles, without local fields or spin–orbit coupling. The free electrons' damping isn't calculated, but taken as 0.1 eV. The transitions between bands are smeared by 0.1 eV, and their lifetimes, which would smooth peaks and dips, are left out.", "A reflectance is a flat surface's at normal incidence, and the colour is that of its mirror reflection in daylight. They and ε are means over polarisations. The film is free-standing and has that mean ε, and the sunlight is AM1.5G. The sphere is far smaller than the wavelength, and a value for a range is a mean over photon energy.", "The lowest plasmon is taken as the first energy at which ε₁ rises through zero with an ε₂ under 2, or under 5 if that zero is sharp. The strongest peak of energy loss can lie far higher. Over 8 eV ε₁ often grazes zero, so the plasmon can be many eV wide, and another zero could have counted. Its energy hasn't been tested against measurement."], "values": {"unscreened_plasma_energy_of_free_electrons_eV": 4.39, "least_unscreened_plasma_energy_over_polarisations_eV": 3.53, "polarisation_of_plasmon_and_onset": "along b", "lowest_plasmon_eV": 16.88, "interband_onset_eV": null, "reflectance_percent": {"450 nm": 48, "550 nm": 59, "633 nm": 65, "650 nm": 65}, "permittivity_at_633_nm": {"ε1": -10, "ε2": 19}, "interband_ε2": {"0.5 eV": 62, "0.75 eV": 40, "1 eV": 44, "1.25 eV": 36, "1.5 eV": 32, "2 eV": 18, "3 eV": 12, "5 eV": 6.7}, "plasmonic_quality_−ε1/ε2_at_633_nm": 0.52, "colour_CIELAB": {"L*": 82, "a*": 0, "b*": 9, "C*": 9}, "sunlight_absorbed_by_an_opaque_piece_percent": 37, "daylight_through_a_10_nm_film_percent": 27, "width_of_hyperbolic_range_eV": 0.0, "absorption_of_a_small_sphere_in_water_um2_per_um3": {"400 to 700 nm": 18, "700 to 1350 nm": 4.2}, "mean_interband_ε2_from_800_to_2500_nm": 41}, "structure": {"cell": {"a": 3.276, "b": 5.774, "c": 8.761}, "sites": [["Mg", "2a", 0, 0, 0], ["Ni", "2d", 0.5, 0, 0.5], ["Ni", "8l", 0, 0.2055, 0.3468], ["B", "4j", 0.5, 0, 0.2736]], "relaxed_in": "r²SCAN", "starting_structure": "a calculated one from the Alexandria database"}, "ground_state": {"method": "r²SCAN", "program": "dft", "energy_above_hull_meV_per_atom": 86, "magnetic_order": "none"}, "notes_on_the_results": {"notes": ["The free electrons' plasma energy is 4.39 eV (4.2 along a, 5.3 along b and 3.5 along c). The plasmon is given for light polarised along b, where the crystal conducts best. That polarisation's ε₁ first rises through zero at 9.95 eV, but with an ε₂ of 2.4 that is too damped to count as a plasmon. With such a loss a zero counts only if its width is under a fifth of its energy, and this one's width is 5.69 eV. The lowest zero that is sharp, or has little loss, is the plasmon at 16.88 eV.", "For light polarised along b, the ε₂ of the transitions between bands is already over 1 at 0.3 eV, the lowest energy that is looked at, so no onset is given. A clear window, in which it stays under 1 just above the plasmon, is looked for only where the plasmon lies under 5 eV.", "At 633 nm, by axis, ε is −8.2 + 19i along a, −19 + 19i along b and −3.3 + 19i along c. Depending on the polarisation, it reflects 63% along a, 75% along b and 57% along c, a contrast of 18 points.", "The absorption of a small sphere of it in water has no strong, clear peak between 0.5 and 5 eV, but rises to 77 μm² per μm³ by 5 eV. The sphere's plasmon needs ε₁ near −3.5 and a small ε₂.", "From 2.70 eV to 3.21 eV, ε₁ is negative for one polarisation and positive for another, and that is the widest of several such stretches. But to count as hyperbolic it has to be larger in size than ε₂ in both, and no such range is 0.05 eV wide. Within that stretch it comes nearest at 2.84 eV, where ε is 1.8 + 12i along a, −4.4 + 11i along b and −1.1 + 12i along c."]}, "run_times": {"this_property": ["r²SCAN single point with independent-particle optics (8 atoms, 800 k-points, 400-point k-mesh for the optics, 108 bands, k·p interpolation between the k-points): 64 s on 4 vCPUs (AMD EPYC)."]}}